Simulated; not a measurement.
{"formula": "Sc3AgC", "space_group": "I4/mcm", "property": "Bader charges", "method": {"name": "r²SCAN, with Bader's analysis of the density", "program": "our DFT code", "known_error": "In our tests on over 100 crystals, our DFT code's and VASP's mean charges of an element differed by 0.01 e in the median, and by about 0.3 e at most, in perchlorates, where our DFT code's match a calculation with all the electrons."}, "notes": ["A Bader charge is not an oxidation state: in a salt it's usually smaller, and in an alloy it also counts how the atoms share the space.", "Our own script averages the atoms' charges, and gives any maximum of the density on a bond between two like atoms of a non-metal or metalloid to those atoms.", "Electrons between the atoms, as in an electride, count as an atom's unless the density has a maximum there."], "caution": "The crystal's structure or ground state is in some doubt; see the notes after the results.", "structure": {"cell": {"a": 6.328, "c": 9.102}, "sites": [["Sc", "4a", 0, 0, 0.25], ["Sc", "8h", 0.2025, 0.7025, 0], ["Ag", "4b", 0, 0.5, 0.25], ["C", "4c", 0, 0, 0]], "relaxed_in": "r²SCAN", "starting_structure": "a calculated one from the Open Quantum Materials Database"}, "values": {"mean_charges_e": {"Sc": 1.56, "Ag": -2.3, "C": -2.38}, "mean_basin_volumes_Å3": {"Sc": 12.0, "Ag": 36.7, "C": 18.5}}, "ground_state": {"method": "r²SCAN", "program": "our DFT code", "energy_above_hull_meV_per_atom": 0, "magnetic_order": "ferromagnetic", "kind_of_order_is_decided_in_this_method": false}, "notes_on_the_results": {"notes": ["The remaining notes are on the crystal's structure and ground state.", "The crystal's relaxation began in space group C2/c with 10 atoms in the primitive cell, and ended within 0.03 Å of the higher symmetry of space group I4/mcm.", "The magnetic order is undecided, since a rougher run with opposed spins, which are slight within the atomic spheres, ended near or below parallel spins and wasn't followed up. DFT often gives a metal weak moments that the real one lacks, so this one's may not be real."]}, "run_times": {"this_property": ["Our DFT code, r²SCAN single point with Bader charges (10 atoms, 8×8×8 k-mesh, spin-polarised): 27 s on 16 vCPUs (AMD EPYC)."]}}